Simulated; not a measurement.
{"material": "amorphous Nb₀.₉Ta₀.₁O₂.₅ on GaN", "family": "amorphous insulators on GaN and silicon carbide", "design": {"channel": "GaN", "host": "Nb", "guest": "Ta", "share": 0.1, "nitrogen": 0}, "what": "one cell of amorphous Nb₀.₉Ta₀.₁O₂.₅", "formula": "Nb25Ta3O70", "method": "Quenched from the melt with the learned potential PET-MAD, which also gave the vibrations, and relaxed with its cell in r²SCAN (our DFT code). The gap with vibrations is from one snapshot, so its difference from the gap at rest is noisy. A gap is at Γ. It passes over one filled level for every 20 anions, and up to as many empty ones that are spread over fewer than ten atoms. Our DFT code is version 0.2.0, and VASP is version 6.6.1, in our patched build r10. PET-MAD gives forces in two ways, as the gradient of its energy and by a quicker direct prediction, which needn't agree with it. This cell was quenched with the gradient, and the glasses in the method's own check against measurements with the direct forces. The optical permittivity is from r²SCAN in VASP.", "check_against_measurements": {"summary": "Barriers for holes were compared with 18 photoemission values from three groups, mostly of simple oxides on GaN. A change of insulator within one group's values was 0.63 eV off, against 1.03 eV for predicting no change, but among the metal oxides alone it was hardly better than predicting no change. Barriers for electrons failed the same check (1.6 eV off, no better than no change), and oxynitrides, the interface's own dipole and the other properties are unchecked.", "properties": {"barrier for holes": {"bar": "missed, with an error in a change of 0.63 eV, where 0.5 was allowed and predicting no change gives 1.03", "least_change_taken_as_resolved": "0.65 eV"}}, "failed": {"barrier for electrons": "an error in a change of 1.63 eV, against a bar of 0.50 and 1.60 for predicting no change"}}, "known_limit": "Against 12 measured cases on GaN and SiC, ten of this method's conduction edges were within about 0.8 eV, as often high as low. MgO's was about 3 eV too low, and that of an oxide of Al and Ti 1.5 eV too high. So a change in the barrier for electrons between insulators was no better than predicting none.", "caveats": ["By our own rule, a cell is partly crystallised if its cations' strongest Bragg peak is over half a perfect crystal's. Glassy ones have 0.15 to 0.4 of it, and some lie between.", "The hybrid's gaps of these glasses can miss those of real films by about 2 eV either way. Silica's is 9.9 eV against a measured 8.9 (Afanas'ev and Stesmans, 2000), and MgO's barriers on GaN are 2.3 eV for holes and 0.1 for electrons, against a measured 1.2 and 2.8 (Supardan and colleagues, 2019)."], "quench_ps": 13.8, "partly_crystallised": false, "density_g_cm3": 4.055, "optical_permittivity_zz": 4.101, "gap_ev": {"r2scan": 3.479, "hse06": 4.487, "dielectric_dependent_pbe0": 5.195, "dielectric_dependent_pbe0_with_vibrations": 5.046}, "cations": {"Nb": {"anions_around": 5.24, "median_bond_angstrom": 1.929}, "Ta": {"anions_around": 5.333, "median_bond_angstrom": 1.911}}, "largest_force_left_ev_angstrom": 0.026, "structure_from_learned_potential": {"lattice_angstrom": [[11.826, 0.0, 0.0], [0.0, 11.826, 0.0], [0.0, 0.0, 11.826]], "sites_fractional": [["O", 0.0635, 0.3681, 0.37], ["O", 0.9934, 0.9625, 0.0701], ["O", 0.6947, 0.0814, 0.4282], ["O", 0.6329, 0.7471, 0.164], ["Nb", 0.5364, 0.334, 0.061], ["O", 0.7582, 0.604, 0.2702], ["O", 0.8124, 0.4272, 0.467], ["Nb", 0.6729, 0.7583, 0.3252], ["O", 0.0282, 0.1841, 0.9478], ["O", 0.8579, 0.6753, 0.666], ["Nb", 0.8464, 0.0979, 0.3778], ["O", 0.3887, 0.3702, 0.0099], ["O", 0.8454, 0.7166, 0.0673], ["O", 0.6175, 0.3875, 0.9226], ["O", 0.0994, 0.4853, 0.0365], ["Nb", 0.9466, 0.3862, 0.5004], ["Nb", 0.072, 0.0985, 0.0672], ["Nb", 0.6858, 0.0491, 0.5927], ["O", 0.1744, 0.832, 0.056], ["Nb", 0.2103, 0.9977, 0.4389], ["O", 0.7909, 0.4881, 0.0394], ["O", 0.3745, 0.9317, 0.9169], ["O", 0.2189, 0.3438, 0.1625], ["Nb", 0.9942, 0.6756, 0.6207], ["O", 0.4822, 0.5799, 0.873], ["O", 0.4832, 0.4752, 0.4184], ["O", 0.5765, 0.5514, 0.0945], ["O", 0.6879, 0.9498, 0.7279], ["O", 0.4166, 0.734, 0.5134], ["O", 0.4961, 0.6685, 0.3107], ["O", 0.6285, 0.9201, 0.9287], ["O", 0.3771, 0.9731, 0.193], ["Nb", 0.7362, 0.6132, 0.1214], ["O", 0.9496, 0.3055, 0.6444], ["O", 0.8502, 0.2918, 0.8544], ["O", 0.0835, 0.0365, 0.526], ["O", 0.8084, 0.1293, 0.2255], ["O", 0.2667, 0.9192, 0.5876], ["O", 0.1511, 0.8857, 0.3503], ["O", 0.3008, 0.3269, 0.3744], ["Nb", 0.1601, 0.2774, 0.2911], ["Nb", 0.4536, 0.3193, 0.3705], ["Nb", 0.4699, 0.2108, 0.6595], ["O", 0.4994, 0.0975, 0.7894], ["O", 0.8776, 0.056, 0.774], ["O", 0.4765, 0.159, 0.3259], ["O", 0.4567, 0.3456, 0.7446], ["O", 0.3779, 0.9635, 0.416], ["Nb", 0.9879, 0.0053, 0.6523], ["Ta", 0.4147, 0.8854, 0.5628], ["O", 0.9997, 0.7485, 0.4658], ["O", 0.7069, 0.5033, 0.7709], ["O", 0.3314, 0.5696, 0.1427], ["O", 0.6988, 0.2951, 0.1141], ["O", 0.05, 0.6882, 0.9497], ["O", 0.7746, 0.0852, 0.9813], ["O", 0.4105, 0.7805, 0.0885], ["Nb", 0.5436, 0.4793, 0.7886], ["Nb", 0.5169, 0.6079, 0.4928], ["O", 0.2211, 0.056, 0.05], ["O", 0.5786, 0.8824, 0.361], ["O", 0.0158, 0.858, 0.6752], ["Nb", 0.47, 0.6538, 0.1585], ["O", 0.5302, 0.0075, 0.5693], ["O", 0.2501, 0.5213, 0.8983], ["O", 0.8143, 0.8213, 0.3333], ["O", 0.5093, 0.2742, 0.5142], ["Nb", 0.6969, 0.1403, 0.1081], ["O", 0.0741, 0.1229, 0.731], ["O", 0.5375, 0.1802, 0.045], ["O", 0.9572, 0.9887, 0.3375], ["O", 0.6116, 0.0241, 0.185], ["O", 0.0098, 0.7616, 0.1994], ["O", 0.4671, 0.8507, 0.7138], ["Ta", 0.7892, 0.4335, 0.8871], ["O", 0.6613, 0.1825, 0.6539], ["Nb", 0.2573, 0.4641, 0.0486], ["O", 0.0576, 0.1841, 0.2004], ["Nb", 0.9846, 0.7947, 0.0362], ["O", 0.0918, 0.3733, 0.8175], ["O", 0.3359, 0.1633, 0.6254], ["O", 0.2112, 0.129, 0.3539], ["O", 0.6567, 0.6768, 0.4665], ["O", 0.5029, 0.3574, 0.2196], ["Nb", 0.5086, 0.9501, 0.8313], ["Nb", 0.3046, 0.9076, 0.0588], ["Ta", 0.4937, 0.0084, 0.2911], ["Nb", 0.7824, 0.9692, 0.8679], ["O", 0.8813, 0.8599, 0.911], ["Nb", 0.9992, 0.2527, 0.789], ["O", 0.8531, 0.0186, 0.5541], ["O", 0.9234, 0.5122, 0.8606], ["O", 0.0089, 0.5282, 0.549], ["O", 0.0957, 0.6263, 0.7408], ["Nb", 0.9873, 0.8321, 0.3363], ["O", 0.9144, 0.2204, 0.4316], ["Nb", 0.0871, 0.5371, 0.8741], ["O", 0.5239, 0.5547, 0.6373]]}, "structure_after_r2scan": {"lattice_angstrom": [[11.567, 0.001, -0.221], [0.001, 11.691, -0.048], [-0.221, -0.048, 12.074]], "sites_fractional": [["O", 0.058, 0.3805, 0.3784], ["O", 0.9934, 0.9704, 0.079], ["O", 0.6896, 0.0831, 0.434], ["O", 0.6329, 0.7432, 0.1669], ["Nb", 0.5254, 0.3286, 0.0449], ["O", 0.7586, 0.5892, 0.2643], ["O", 0.8058, 0.4268, 0.4814], ["Nb", 0.6855, 0.7493, 0.3258], ["O", 0.0365, 0.191, 0.9547], ["O", 0.8556, 0.6928, 0.6533], ["Nb", 0.8414, 0.1021, 0.3822], ["O", 0.3708, 0.3623, 0.9976], ["O", 0.8442, 0.7225, 0.0796], ["O", 0.6049, 0.3802, 0.9105], ["O", 0.0889, 0.4724, 0.0314], ["Nb", 0.9452, 0.3875, 0.5114], ["Nb", 0.0738, 0.1075, 0.0768], ["Nb", 0.6886, 0.0537, 0.5995], ["O", 0.1733, 0.8381, 0.0482], ["Nb", 0.2275, 0.0281, 0.4659], ["O", 0.7843, 0.4903, 0.0285], ["O", 0.3743, 0.9352, 0.9179], ["O", 0.2122, 0.3443, 0.1688], ["Nb", 0.9968, 0.6849, 0.6205], ["O", 0.4656, 0.568, 0.8368], ["O", 0.5294, 0.4598, 0.3948], ["O", 0.568, 0.5474, 0.0881], ["O", 0.6902, 0.9597, 0.7341], ["O", 0.4259, 0.7195, 0.5085], ["O", 0.4981, 0.6613, 0.3107], ["O", 0.6306, 0.9328, 0.9281], ["O", 0.3796, 0.9567, 0.2006], ["Nb", 0.7335, 0.6102, 0.1194], ["O", 0.9526, 0.3011, 0.6504], ["O", 0.8501, 0.2903, 0.8555], ["O", 0.0888, 0.048, 0.5377], ["O", 0.8014, 0.1385, 0.2337], ["O", 0.2714, 0.9016, 0.5867], ["O", 0.1616, 0.9086, 0.368], ["O", 0.3038, 0.3507, 0.3698], ["Nb", 0.1528, 0.2893, 0.2992], ["Nb", 0.4551, 0.3196, 0.3521], ["Nb", 0.4592, 0.1955, 0.6343], ["O", 0.4819, 0.0932, 0.7739], ["O", 0.8851, 0.0631, 0.7816], ["O", 0.4725, 0.1568, 0.3188], ["O", 0.4359, 0.3257, 0.7207], ["O", 0.3866, 0.9608, 0.4216], ["Nb", 0.995, 0.0139, 0.6611], ["Ta", 0.4202, 0.8704, 0.56], ["O", 0.0189, 0.7508, 0.4699], ["O", 0.6978, 0.4914, 0.7593], ["O", 0.3239, 0.5656, 0.1509], ["O", 0.6865, 0.2976, 0.1154], ["O", 0.0422, 0.6855, 0.9627], ["O", 0.7828, 0.0922, 0.9909], ["O", 0.4085, 0.7738, 0.0822], ["Nb", 0.5321, 0.4609, 0.7677], ["Nb", 0.5317, 0.5941, 0.4794], ["O", 0.226, 0.0616, 0.0666], ["O", 0.5919, 0.8769, 0.3614], ["O", 0.0238, 0.8654, 0.6805], ["Nb", 0.4659, 0.6494, 0.1597], ["O", 0.5351, 0.0022, 0.5716], ["O", 0.2465, 0.5419, 0.9159], ["O", 0.8281, 0.8073, 0.3335], ["O", 0.4977, 0.2666, 0.5045], ["Nb", 0.6928, 0.1403, 0.1096], ["O", 0.0876, 0.1266, 0.7441], ["O", 0.5337, 0.1724, 0.0301], ["O", 0.9498, 0.9885, 0.3494], ["O", 0.6089, 0.0247, 0.1863], ["O", 0.0265, 0.7712, 0.206], ["O", 0.4746, 0.8453, 0.7128], ["Ta", 0.7849, 0.433, 0.8793], ["O", 0.6472, 0.1892, 0.6543], ["Nb", 0.2474, 0.4589, 0.0543], ["O", 0.0499, 0.1903, 0.2085], ["Nb", 0.9848, 0.7988, 0.0481], ["O", 0.0988, 0.38, 0.8206], ["O", 0.3231, 0.1297, 0.578], ["O", 0.2104, 0.148, 0.3662], ["O", 0.6707, 0.6696, 0.4674], ["O", 0.4814, 0.3487, 0.1995], ["Nb", 0.5046, 0.9508, 0.8282], ["Nb", 0.3082, 0.9102, 0.0574], ["Ta", 0.4982, 0.0018, 0.2968], ["Nb", 0.7874, 0.9791, 0.8741], ["O", 0.8823, 0.8635, 0.9177], ["Nb", 0.0045, 0.2566, 0.7964], ["O", 0.8551, 0.0273, 0.5635], ["O", 0.9168, 0.5155, 0.8519], ["O", 0.0094, 0.5306, 0.5613], ["O", 0.0936, 0.6389, 0.749], ["Nb", 0.0138, 0.84, 0.3451], ["O", 0.9162, 0.2235, 0.438], ["Nb", 0.0856, 0.5479, 0.8754], ["O", 0.523, 0.5282, 0.615]]}, "run_times": ["r²SCAN and HSE06 on the channel's crystal in our DFT code (4 atoms): 11 s on 16 vCPUs (Intel Xeon).", "melt and quench of the insulator on the channel with PET-MAD, 10 runs (282 atoms): 625 to 2,022 s each on 16 vCPUs (AMD EPYC, Intel Xeon).", "r²SCAN relaxation of the stack in our DFT code, 10 runs (372 atoms): 559 to 1,070 s each on 16 vCPUs (AMD EPYC, Intel Xeon).", "melt, quench and vibrations of the glass with PET-MAD, on its energy's gradient, 6 runs (98 atoms): 2,142 to 3,237 s each on 4 vCPUs (AMD EPYC, Intel Xeon).", "r²SCAN relaxation of the glass in our DFT code, 6 runs (98 atoms): 207 to 795 s each on 16 vCPUs (AMD EPYC, Intel Xeon).", "levels of the glass in our DFT code, once with HSE06 and twice with dielectric-dependent PBE0, 6 runs (98 atoms): 240 to 458 s each on 16 vCPUs (AMD EPYC, Intel Xeon)."]}